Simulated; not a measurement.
{"formula": "Sc4PdCu3", "space_group": "P4/mmm", "property": "relaxed structure and formation energy", "method": {"name": "r²SCAN", "program": "dft", "known_error": "On alloys and other crystals with few anions or none in our tests, it missed measured formation enthalpies by 0.05 eV per atom and volumes by 1.5% on average. Its competing phases and elements may have used any of our builds. Put on one zero, their energies agreed within 0.13 meV per atom in nine of ten, but about one magnetic run in fifty ended in another state."}, "notes": ["A learned potential took the relaxation's first steps, and DFT finished it. No distortion of lower symmetry was looked for, except any that an order of spins or orbitals brings, so the crystal may be unstable against one.", "The hull is built from a list of measured and predicted phases of these elements, in the same method. Most of those were relaxed by a learned potential and then loosely by DFT, which in a few left the potential's cell as it was.", "In our tests the cohesive energies of 22 transition metals missed by 0.4 eV per atom on average, and a compound carries its elements' errors in proportion.", "The states at the Fermi level are averaged over about 0.1 eV.", "A label such as Sc1 counts that element's sites, in the structure's order.", "The formation energy is relative to hcp Sc (ferromagnetic in r²SCAN, unlike the real metal; the moments lower that metal by about 40 meV per Sc atom), fcc Pd (ferromagnetic in r²SCAN, unlike the real metal; the moments lower that metal by about 10 meV per Pd atom) and fcc Cu.", "Our list of phases has no other structure of this formula, so none was compared."], "values": {"formation_energy_eV_per_atom": -0.427, "energy_above_hull_meV_per_atom": 3, "cohesive_energy_eV_per_atom": 4.41, "band_gap_eV": 0.0, "states_at_fermi_level_per_eV_per_atom": 0.68, "unenhanced_sommerfeld_coefficient_mJ_per_K2_per_mol_of_atoms": 1.59, "density_g_per_cm3": 5.76, "volume_Å3_per_atom": 17.19, "magnetic_order": "none", "dimensions_of_bonding": 3, "is_polar": false, "nearest_neighbours_Å": {"Sc–Cu": 2.81, "Sc–Pd": 2.84}, "neighbours": {"Sc1": "4 Cu at 2.81 Å, 4 Pd at 2.84 Å and 6 Sc (1 at 3.22, 4 at 3.25 and 1 at 3.33 Å)", "Sc2": "8 Cu at 2.81 Å and 6 Sc (1 at 3.22, 1 at 3.23 and 4 at 3.25 Å)", "Pd": "8 Sc at 2.84 Å, 4 Pd at 3.25 Å and 2 Cu at 3.28 Å", "Cu1": "8 Sc at 2.81 Å and 6 Cu (2 at 3.22 and 4 at 3.25 Å)", "Cu2": "8 Sc at 2.81 Å, 5 Cu (1 at 3.22 and 4 at 3.25 Å) and 1 Pd at 3.28 Å"}, "lowest_mixture_of_other_formulas": [{"formula": "Sc6PdCu5", "space_group": "Cmmm", "share_of_atoms": 0.857, "formation_energy_eV_per_atom": -0.378, "structure_is_from": "Alexandria"}, {"formula": "Sc4Pd3Cu", "space_group": "P4/mmm", "share_of_atoms": 0.143, "formation_energy_eV_per_atom": -0.749, "structure_is_from": "Alexandria"}], "energy_above_that_mixture_meV_per_atom": 3}, "structure": {"cell": {"a": 3.254, "c": 12.989}, "sites": [["Sc", "2g", 0, 0, 0.1282], ["Sc", "2g", 0, 0, 0.3757], ["Pd", "1c", 0.5, 0.5, 0], ["Cu", "1d", 0.5, 0.5, 0.5], ["Cu", "2h", 0.5, 0.5, 0.2522]], "relaxed_in": "r²SCAN", "before_relaxation": {"source": "a calculated one from the Alexandria database", "space_group": "P4/mmm", "cell": {"a": 3.261, "c": 13.19}, "sites": [["Sc", "2g", 0, 0, 0.1282], ["Sc", "2g", 0, 0, 0.3762], ["Pd", "1c", 0.5, 0.5, 0], ["Cu", "1d", 0.5, 0.5, 0.5], ["Cu", "2h", 0.5, 0.5, 0.2527]]}}, "notes_on_the_results": {"notes": ["The relaxed crystal is itself among the listed phases, one from Alexandria.", "No lower state came from starting with parallel or opposed spins."]}, "run_times": {"relaxation_and_ground_state": ["The learned potential PET-MAD, first guess at the structure, which DFT may not use (8 atoms): 15 s on 4 vCPUs (AMD EPYC).", "r²SCAN single point, 11 runs: from 9 s (8 atoms, 256 k-points, light settings) to 29 s (16 atoms, 128 k-points, spin-polarised, light settings) on 4 vCPUs (AMD EPYC), summing to 3.1 min.", "r²SCAN relaxation (8 atoms, 256 k-points, 4 steps): 15 s on 4 vCPUs (AMD EPYC).", "r²SCAN relaxation (8 atoms, 676 k-points, 4 steps): 11 s on 16 vCPUs (AMD EPYC).", "r²SCAN single point with band energies (8 atoms, 324 k-points, bands at 175 k-points): 16 s on 4 vCPUs (AMD EPYC).", "Together these used 18 vCPU-minutes."]}}